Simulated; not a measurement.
{"formula": "ZrH2Cl3", "space_group": "P6_3/mmc", "property": "electric field gradients and quadrupole couplings", "method": {"name": "r²SCAN+rVV10", "program": "dft", "known_error": "In our tests on 74 crystals, none a known magnet or with a U, 83 quadrupole couplings lay typically 10% from the measured ones, but small ones can be far off, and in four salts with nearly degenerate d orbitals Fe's Mössbauer splittings were mostly 1.6 to 3 times too large."}, "notes": ["The gradients are for atoms at rest. Vzz is the tensor's principal value of largest size. A coupling is the size of eQVzz/h, for the isotope's tabulated quadrupole moment Q (Stone, IAEA, INDC(NDS)-0833, 2021).", "Our tests had no ²H.", "The remaining notes are on the crystal's structure and ground state.", "Without a U, r²SCAN+rVV10 can turn an insulating oxide or halide with moments into a metal.", "r²SCAN+rVV10 can give a metal moments that are too large, or that the real one lacks, and can choose the wrong order."], "caution": "Some of these results are doubtful; see the notes after them.", "values": {"sites": {"Zr": {"Vzz_1e21_V_per_m2": -13.3, "asymmetry": 0.0, "isotope": "91Zr", "quadrupole_coupling_size_MHz": 56.6, "highest_NQR_line_MHz": 17.0}, "H": {"Vzz_1e21_V_per_m2": 3.24, "asymmetry": 0.0, "isotope": "2H", "quadrupole_coupling_size_MHz": 0.224, "highest_NQR_line_MHz": 0.168}, "Cl": {"Vzz_1e21_V_per_m2": -4.05, "asymmetry": 0.38, "Vzz_axis": "at right angles to c", "isotope": "35Cl", "quadrupole_coupling_size_MHz": 7.99, "highest_NQR_line_MHz": 4.09}}}, "structure": {"cell": {"a": 7.159, "c": 6.007}, "sites": [["Zr", "2a", 0, 0, 0], ["H", "4f", "1/3", "2/3", 0.188], ["Cl", "6h", 0.8344, 0.6688, 0.25]], "relaxed_in": "r²SCAN+rVV10", "starting_structure": "a calculated one from the Alexandria database"}, "ground_state": {"method": "r²SCAN+rVV10", "program": "dft", "energy_above_hull_meV_per_atom": 39, "magnetic_order": "ferromagnetic", "kind_of_order_is_decided_in_this_method": false}, "notes_on_the_results": {"notes": ["The run for the nuclei lost most of the crystal's weak moments, so its values aren't those of the magnetic state.", "By Löwdin's projections, Cl's p orbital along the axis of Vzz holds 1.85 electrons, and the two across it 1.77 each on average. These counts move charge from anions to cations, so they compare only between sites with like neighbours, and to about 0.03 electron. In our tests an imbalance of under 0.2 electron followed the gradient poorly.", "At Zr and H, a coarser mesh of k-points may change the gradient by up to a quarter, or by 0.04 × 10²¹ V/m² where it is small."]}, "run_times": {"this_property": ["r²SCAN+rVV10 single point with electric field gradients, 2 runs (12 atoms, spin-polarised): 12 s (392 k-points) and 24 s (891 k-points) on 16 vCPUs.", "r²SCAN+rVV10 single point (12 atoms, 392 k-points, spin-polarised): 13 s on 16 vCPUs (Intel Xeon).", "Together these used 13 vCPU-minutes."]}}